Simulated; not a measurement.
{"formula": "GaAlN2", "space_group": "P-4m2", "property": "dielectric response", "method": {"name": "r²SCAN perturbation theory, at 0 K", "program": "dft", "known_error": "In our tests against measurements, in r²SCAN, electronic permittivities of main-group and closed-shell compounds were typically 4% too high (65 crystals), and static ones under 20 were 4% off (85, mostly measured at room temperature)."}, "notes": ["The indices and the reflectance, at normal incidence, hold well below the gap and above the vibrations, and the polarisability is by Clausius and Mossotti's relation. A single permittivity is a mean over directions, and the single index and the reflectance follow from the mean electronic permittivity. The principal indices are listed lowest first, and the birefringence is their spread.", "Tensors have x along a and y in the plane of a and b, and a Born tensor is that of the atom at its site's listed position, with a row for each direction of the field.", "The listed frequencies are harmonic, at Γ and transverse, with each degenerate set given once. Stability away from Γ wasn't calculated.", "The static permittivity is for a cell that keeps its shape, so it leaves out any part from a piezoelectric strain.", "The remaining notes are on the crystal's structure and ground state.", "The gap in r²SCAN is typically 20 to 30% too narrow, by our tests."], "caution": "Some of these results are doubtful; see the notes after them.", "values": {"static_permittivity": 8.86, "electronic_permittivity": 4.8, "ionic_permittivity": 4.06, "refractive_index": 2.19, "principal_refractive_indices": [2.188, 2.194, 2.194], "birefringence": 0.005, "reflectance_below_the_gap": 0.139, "electronic_polarisability_Å3_per_formula_unit": 5.81, "static_permittivity_tensor": [[8.85, 0, 0], [0, 8.85, 0], [0, 0, 8.89]], "electronic_permittivity_tensor": [[4.81, 0, 0], [0, 4.81, 0], [0, 0, 4.79]], "born_charges_e": [{"site": "Ga", "mean": 2.6, "tensor": [[2.65, 0, 0], [0, 2.65, 0], [0, 0, 2.5]]}, {"site": "Al", "mean": 2.58, "tensor": [[2.52, 0, 0], [0, 2.52, 0], [0, 0, 2.7]]}, {"site": "N", "mean": -2.59, "tensor": [[-2.48, 0, 0], [0, -2.69, 0], [0, 0, -2.6]]}], "infrared_active_frequencies_cm-1": [264, 446, 583, 628, 675], "permittivity_that_each_adds": [0.14, 0.2, 1.74, 1.17, 0.81], "other_optical_frequencies_cm-1": [708], "highest_polar_longitudinal_frequency_cm-1": 835}, "measured": ["Measured on Al0.5Ga0.5N (alloy, P63mc): electronic permittivity 4.4 (film, in the basal plane, infrared ellipsometry)."], "structure": {"cell": {"a": 3.139, "c": 4.423}, "sites": [["Ga", "1a", 0, 0, 0], ["Al", "1c", 0.5, 0.5, 0.5], ["N", "2g", 0, 0.5, 0.2609]], "relaxed_in": "r²SCAN", "starting_structure": "a calculated one from the Open Quantum Materials Database"}, "ground_state": {"method": "r²SCAN", "program": "dft", "energy_above_hull_meV_per_atom": 16, "magnetic_order": "none"}, "notes_on_the_results": {"notes": ["The k-mesh may be coarse for the vibrations. It wasn't refined further, since a small error in their forces would change the static permittivity by under 4%.", "Of the 4.06 that the ions add to the mean permittivity, 1.74 comes from the vibration at 583 cm⁻¹ (kinetic energy 87% N), 1.17 from that at 628 cm⁻¹ (58% N and 42% Al) and 0.81 from that at 675 cm⁻¹ (73% N and 27% Al). The lowest vibration that adds 0.1 or more is at 264 cm⁻¹ (47% Al, 36% Ga and 18% N), and adds 0.14. The polar vibrations' mean frequency, weighted by what each adds and taken over inverse squares, is 562 cm⁻¹.", "The lowest optical vibration's kinetic energy is 47% Al, 36% Ga and 18% N, and the highest one's 100% N.", "The remaining notes are on the crystal's structure and ground state.", "Another structure of this formula, one from the Materials Project in space group P3m1, lies 8 meV per atom below the crystal."]}, "run_times": {"this_property": ["r²SCAN DFPT Γ-point phonons, permittivity and Born charges with their ground state (4 atoms, 192 k-points, further k-points of its own for the field's response): 11 s on 4 vCPUs (AMD EPYC)."]}}